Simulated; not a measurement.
{"formula": "Au2GeBi", "space_group": "R3m", "property": "optical response and colour of a metal", "method": {"name": "r²SCAN", "program": "dft", "known_error": "In our tests on 21 metals, its reflectance near 633 nm missed the measured one by 4 percentage points in the median, but by 19 to 28 in copper, TiN and AuAl₂, and in an earlier test by 38 in VN."}, "notes": ["The spectrum is that of independent particles, without local fields or spin–orbit coupling. The free electrons' damping isn't calculated, but taken as 0.1 eV. The transitions between bands are smeared by 0.1 eV, and their lifetimes, which would smooth peaks and dips, are left out.", "A reflectance is a flat surface's at normal incidence, and the colour is that of its mirror reflection in daylight. They and ε are means over polarisations. The film is free-standing and has that mean ε, and the sunlight is AM1.5G. The sphere is far smaller than the wavelength, and a value for a range is a mean over photon energy.", "r²SCAN puts the filled d bands of Au too high, so any transitions from them begin too low, in a true metal by some tenths of an eV.", "The lowest plasmon is taken as the first energy at which ε₁ rises through zero with an ε₂ under 2, or under 5 if that zero is sharp. The strongest peak of energy loss can lie far higher. Over 8 eV ε₁ often grazes zero, so the plasmon can be many eV wide, and another zero could have counted. Its energy hasn't been tested against measurement."], "values": {"unscreened_plasma_energy_of_free_electrons_eV": 6.98, "least_unscreened_plasma_energy_over_polarisations_eV": 6.85, "polarisation_of_plasmon_and_onset": "none, as they are those of the mean ε", "lowest_plasmon_eV": 10.73, "interband_onset_eV": null, "reflectance_percent": {"450 nm": 73, "550 nm": 75, "633 nm": 74, "650 nm": 74}, "permittivity_at_633_nm": {"ε1": -21, "ε2": 27}, "interband_ε2": {"0.5 eV": 68, "0.75 eV": 82, "1 eV": 50, "1.25 eV": 45, "1.5 eV": 40, "2 eV": 25, "3 eV": 11, "5 eV": 4.5}, "plasmonic_quality_−ε1/ε2_at_633_nm": 0.77, "colour_CIELAB": {"L*": 89, "a*": -1, "b*": 1, "C*": 1}, "sunlight_absorbed_by_an_opaque_piece_percent": 24, "daylight_through_a_10_nm_film_percent": 15, "width_of_hyperbolic_range_eV": 0.0, "absorption_of_a_small_sphere_in_water_um2_per_um3": {"400 to 700 nm": 10, "700 to 1350 nm": 2.7}, "mean_interband_ε2_from_800_to_2500_nm": 58}, "structure": {"cell": {"a": 4.078, "c": 18.869}, "sites": [["Au", "3a", 0, 0, 0], ["Au", "3a", 0, 0, 0.1989], ["Ge", "3a", 0, 0, 0.5982], ["Bi", "3a", 0, 0, 0.7679]], "relaxed_in": "r²SCAN", "starting_structure": "a calculated one from the Alexandria database"}, "ground_state": {"method": "r²SCAN", "program": "dft", "energy_above_hull_meV_per_atom": 140, "magnetic_order": "none"}, "notes_on_the_results": {"notes": ["The free electrons' plasma energy is 6.98 eV (6.9 across c and 7.2 along c). With the transitions between bands, the lowest plasmon lies at 10.73 eV, where the mean ε₁ rises through zero and ε₂, with the free electrons' part, is 1.4.", "Up to 8 eV, the mean ε₂ of the transitions between bands has local peaks of 85 at 0.7 eV and 5.2 at 5.5 eV. It is already over 1 at 0.3 eV, the lowest energy that is looked at, so no onset is given. A clear window, in which it stays under 1 just above the plasmon, is looked for only where the plasmon lies under 5 eV.", "At 633 nm, depending on the polarisation, it reflects 72% across c and 79% along c, a contrast of 7 points.", "The absorption of a small sphere of it in water has no strong, clear peak between 0.5 and 5 eV, but rises to 114 μm² per μm³ by 5 eV. The sphere's plasmon needs ε₁ near −3.5 and a small ε₂."]}, "run_times": {"this_property": ["r²SCAN single point with independent-particle optics (4 atoms, 864 k-points, 62 bands, k·p interpolation between the k-points): 81 s on 4 vCPUs (Intel Xeon)."]}}